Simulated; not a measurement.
{"formula": "YbMnF5", "space_group": "C2/c", "property": "magnetic ground state among collinear orders", "method": {"name": "r²SCAN+U (U = 1.7 eV on Mn)", "program": "dft", "known_error": "On oxides and halides with a U in our tests, it told rightly whether a magnet has a net moment or is an antiferromagnet in 158 of 184, missed measured ordered moments by 0.3 μB on average, and gave an order to 10 of 11 that really have none."}, "notes": ["The moments are spins alone, and a site's is that within a sphere whose radius is about 0.4 of its atom's shortest bond.", "A label such as F1 counts that element's sites, in the structure's order.", "The values with spin–orbit coupling rest on a further run, with no atom moved and the spins started along c. All the others leave it out.", "r²SCAN binds trivalent Yb too weakly, by about 0.6 eV for each Yb atom beyond its usual error, and divalent YbCl₂ by 0.4, in our tests against measurement. It also puts Yb's filled 4f levels too high, which narrows the gap of a compound of divalent Yb or closes it.", "Beside the open 4f shell of trivalent Ce, Eu or Yb, the gap in r²SCAN+U usually opens at the 4f levels, and was 4 to 8 times too narrow in our tests on five oxides."], "caution": "Some of these results are doubtful; see the notes after them.", "values": {"magnetic_order": "ferrimagnetic", "kind_of_order_is_decided_in_this_method": false, "net_moment_μB_per_formula_unit": 4.0, "magnetisation_T": 0.44, "site_moments_μB": {"Yb": -0.83, "Mn": 4.09, "F1": 0.05}, "with_spin_orbit": {"sizes_of_spin_moments_μB": {"Yb": 0.75, "Mn": 4.09}, "net_spin_moment_μB_per_formula_unit": 4.09}, "without_it_on_the_same_k_points": {"sizes_of_spin_moments_μB": {"Yb": 0.83, "Mn": 4.09}, "net_spin_moment_μB_per_formula_unit": 4.0}, "list_of_orders": [{"order": "the ground state's order (spins opposed in none of the Mn–Mn pairs at 3.75 Å, none at 5.65 Å, none of the Yb–Yb pairs at 3.81 Å and all of the Mn–Yb pairs at 3.59 Å)", "energy_meV_per_magnetic_atom": -38}, {"order": "spins opposed in none of the Mn–Mn pairs at 3.75 Å, all at 5.65 Å, none of the Yb–Yb pairs at 3.81 Å and none of the Mn–Yb pairs at 3.59 Å", "energy_meV_per_magnetic_atom": -37}, {"order": "spins opposed in all of the Mn–Mn pairs at 3.75 Å, all at 5.65 Å, all of the Yb–Yb pairs at 3.81 Å and half of the Mn–Yb pairs at 3.59 Å", "energy_meV_per_magnetic_atom": -22}, {"order": "parallel spins", "energy_meV_per_magnetic_atom": 0}]}, "structure": {"cell": {"a": 8.987, "b": 6.778, "c": 7.527, "beta": 113.84}, "sites": [["Yb", "4e", 0, 0.4501, 0.25], ["Mn", "4a", 0, 0, 0], ["F", "4e", 0, 0.1198, 0.25], ["F", "8f", 0.0134, 0.3171, 0.964], ["F", "8f", 0.2434, 0.0342, 0.6282]], "relaxed_in": "r²SCAN+U (U = 1.7 eV on Mn)", "starting_structure": "a guess, made by putting other elements into another crystal's structure, and relaxing or resizing it with learned potentials"}, "ground_state": {"method": "r²SCAN+U", "program": "dft", "energy_above_hull_meV_per_atom": 41}, "notes_on_the_results": {"notes": ["By their coarse meshes of k-points, the list's energies can be several meV off.", "Learned potentials relaxed some other structures of this formula and put them higher, and DFT didn't calculate them, so one may still be lower.", "The magnetic order is undecided, since the lowest states are too close to rank with confidence. One of them has opposed spins and no net moment, and the values are for another. Spins are opposed in all of the Mn–Yb pairs at 3.58 Å and in none of the Mn–Mn pairs at 3.76 Å.", "This is the lowest state found from ten collinear starts. The list's distances and energies, per Yb or Mn atom, are from rougher runs with fewer k-points, on the structure relaxed from parallel spins. With the two compared states relaxed and with the full k-points, this state lies 40 meV per Yb or Mn atom below parallel spins. The gap depends on the order: in r²SCAN+U and on the same k-points, another state, with opposed spins and no net moment, has a gap that is 0.06 eV wider. The list leaves out further states, from −22 up.", "The electrons with a U may settle in several states, and this is the lowest that a search found in this cell."]}}